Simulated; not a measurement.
{"formula": "Ti5ZnBi3", "space_group": "P6_3/mcm", "property": "optical response and colour of a metal", "method": {"name": "r²SCAN", "program": "dft", "known_error": "In our tests on 21 metals, its reflectance near 633 nm missed the measured one by 4 percentage points in the median, but by 19 to 28 in copper, TiN and AuAl₂, and in an earlier test by 38 in VN."}, "notes": ["The spectrum is that of independent particles, without local fields or spin–orbit coupling. The free electrons' damping isn't calculated, but taken as 0.1 eV. The transitions between bands are smeared by 0.1 eV, and their lifetimes, which would smooth peaks and dips, are left out.", "A reflectance is a flat surface's at normal incidence, and the colour is that of its mirror reflection in daylight. They and ε are means over polarisations. The film is free-standing and has that mean ε, and the sunlight is AM1.5G. The sphere is far smaller than the wavelength, and a value for a range is a mean over photon energy.", "The lowest plasmon is taken as the first energy at which ε₁ rises through zero with an ε₂ under 2, or under 5 if that zero is sharp. The strongest peak of energy loss can lie far higher. Over 8 eV ε₁ often grazes zero, so the plasmon can be many eV wide, and another zero could have counted. Its energy hasn't been tested against measurement."], "structure": {"cell": {"a": 8.368, "c": 5.612}, "sites": [["Ti", "4d", "1/3", "2/3", 0], ["Ti", "6g", 0.2665, 0, 0.25], ["Zn", "2b", 0, 0, 0], ["Bi", "6g", 0.6165, 0, 0.25]], "relaxed_in": "r²SCAN", "starting_structure": "a guess, made by putting other elements into another crystal's structure, and relaxing or resizing it with learned potentials"}, "values": {"unscreened_plasma_energy_of_free_electrons_eV": 2.27, "polarisation_of_plasmon_and_onset": "none, as they are those of the mean ε", "lowest_plasmon_eV": 17.05, "interband_onset_eV": null, "reflectance_percent": {"450 nm": 41, "550 nm": 48, "633 nm": 49, "650 nm": 49}, "permittivity_at_633_nm": {"ε1": 2.4, "ε2": 17}, "interband_ε2": {"0.5 eV": 62, "0.75 eV": 47, "1 eV": 37, "1.25 eV": 26, "1.5 eV": 26, "2 eV": 17, "3 eV": 13, "5 eV": 13}, "colour_CIELAB": {"L*": 74, "a*": 1, "b*": 6, "C*": 6}, "sunlight_absorbed_by_an_opaque_piece_percent": 47, "daylight_through_a_10_nm_film_percent": 29, "width_of_hyperbolic_range_eV": 0.0, "absorption_of_a_small_sphere_in_water_um2_per_um3": {"400 to 700 nm": 15, "700 to 1350 nm": 5.3}, "mean_interband_ε2_from_800_to_2500_nm": 38}, "ground_state": {"method": "r²SCAN", "program": "dft", "energy_above_hull_meV_per_atom": 15, "magnetic_order": "none"}, "notes_on_the_results": {"notes": ["The free electrons' plasma energy is 2.27 eV (2.2 across c and 2.4 along c). The mean ε₁ first rises through zero at 0.46 eV, but with an ε₂ of 71 that is too damped to count as a plasmon. The lowest zero that is sharp, or has little loss, is the plasmon at 17.05 eV.", "Up to 8 eV, the mean ε₂ of the transitions between bands has a local peak of 16 at 4.5 eV. It is already over 1 at 0.3 eV, the lowest energy that is looked at, so no onset is given. A clear window, in which it stays under 1 just above the plasmon, is looked for only where the plasmon lies under 5 eV.", "The absorption of a small sphere of it in water has no strong, clear peak between 0.5 and 5 eV, but rises to 38 μm² per μm³ by 5 eV. The sphere's plasmon needs ε₁ near −3.5 and a small ε₂.", "From 0.94 eV to 1.62 eV, ε₁ is negative for one polarisation and positive for another, and that is the widest of several such stretches. But to count as hyperbolic it has to be larger in size than ε₂ in both, and no such range is 0.05 eV wide. Within that stretch it comes nearest at 1.26 eV, where ε is 6.6 + 24i across c and −8.3 + 30i along c."]}, "run_times": {"this_property": ["r²SCAN single point with independent-particle optics (18 atoms, 216 k-points, 267 bands, k·p interpolation between the k-points): 4.3 min on 4 vCPUs (Intel Xeon)."]}}